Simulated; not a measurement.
{"formula": "Na4PaO5", "space_group": "I4/m", "property": "magnetic ground state among collinear orders", "method": {"name": "r²SCAN", "program": "dft", "known_error": "On oxides and halides that come out as metals without a U in our tests, it told rightly whether a magnet has a net moment or is an antiferromagnet in 25 of 44, and gave moments to 32 of 38 that have no magnetic order. Its competing phases and elements may have used any of our builds. Put on one zero, their energies agreed within 0.13 meV per atom in nine of ten, but about one magnetic run in fifty ended in another state."}, "notes": ["The moments are spins alone, and a site's is that within a sphere whose radius is about 0.4 of its atom's shortest bond.", "A label such as O1 counts that element's sites, in the structure's order.", "The values with spin–orbit coupling rest on a further run, with no atom moved and the spins started along c. All the others leave it out.", "Few compounds of Pa have been made, so a missing competing phase is likelier than usual.", "Without a U, r²SCAN can turn an insulating oxide or halide with moments into a metal.", "r²SCAN can give a metal moments that are too large, or that the real one lacks, and can choose the wrong order."], "caution": "Some of these results are doubtful; see the notes after them.", "structure": {"cell": {"a": 7.523, "c": 4.681}, "sites": [["Na", "8h", 0.1939, 0.4066, 0], ["Pa", "2a", 0, 0, 0], ["O", "2b", 0, 0, 0.5], ["O", "8h", 0.0829, 0.7349, 0]], "relaxed_in": "r²SCAN", "starting_structure": "a calculated one from the Alexandria database"}, "values": {"magnetic_order": "ferromagnetic", "kind_of_order_is_decided_in_this_method": true, "net_moment_μB_per_formula_unit": 1.0, "magnetisation_T": 0.088, "site_moments_μB": {"Pa": 0.09, "O1": 0.09, "O2": 0.19}, "spin_polarisation_at_fermi_level_percent": -100, "whole_band_gap_of_the_insulating_spin_eV": 4.01, "with_spin_orbit": {"sizes_of_spin_moments_μB": {"O": {"from": 0.05, "to": 0.18}}, "net_spin_moment_μB_per_formula_unit": 0.95}, "without_it_on_the_same_k_points": {"sizes_of_spin_moments_μB": {"O": {"from": 0.09, "to": 0.19}}, "net_spin_moment_μB_per_formula_unit": 1.0}, "list_of_orders": [{"order": "parallel spins", "energy_meV_per_magnetic_atom": 0}, {"order": "spins opposed in all of the O2–O2 pairs at 3.44 Å", "energy_meV_per_magnetic_atom": 5.8}, {"order": "no moments", "energy_meV_per_magnetic_atom": 17.0}]}, "ground_state": {"method": "r²SCAN", "program": "dft", "energy_above_hull_meV_per_atom": 40}, "notes_on_the_results": {"notes": ["By their coarse meshes of k-points, the list's energies can be several meV off.", "The polarisation is averaged over about 0.1 eV, and is negative since it favours the minority spin.", "This is the lowest state found from seven collinear starts. The list's distances and energies, per magnetic atom, are from rougher runs with fewer k-points, on the structure relaxed from parallel spins. With the full k-points, and relaxed only where that promised a gain, the best other state lies 6.0 meV per magnetic atom higher. The atoms that count as magnetic here are 4/5 of the O.", "It is a half-metal, with its gap in the majority spin.", "Spin–orbit coupling takes the ground state's density of states at the Fermi level from 0.51 to 0.24 per eV per atom. So large a change may come from a sharp peak, and is then unreliable."]}}